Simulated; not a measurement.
{"material": "amorphous SiO₂/largely crystalline HfO₂ with an oxide layer of 50% Ba and 50% Mg", "family": "dipole layers between amorphous silica and largely crystalline hafnia", "design": {"dopant": "Ba", "codopant": "Mg", "share": 50}, "added_cations_1e14_per_cm2": {"Ba": 3.63, "Mg": 3.63}, "method": "Learned potentials made this structure. NEP89 quenched the two films, and PET-MAD relaxed them, and then, with every mass set to 25 u, melted the middle of the stack at 5000 K, held it at 3200 K for 4.5 ps, cooled it to 1400 K in 9 ps and then to 100 K, and relaxed it. r²SCAN at 500 eV (PAW, Γ point, dipole correction) then relaxed it for up to 12 steps, towards 0.12 eV/Å. Atoms tagged 0 stayed where the potentials put them, and those tagged 2 moved as one body. The undoped stacks' and crystalline oxides' values were calculated beforehand in the DFT code, with the same PAW files. A threshold shift is the vacuum step of a blank, which is the same stack with a layer of HfO₂, less this stack's.", "check_against_measurements": "This method missed its check: for six elements, differences between mean shifts were 0.32 V off, where 0.25 was allowed and predicting no change gives 0.44. That supports a large change's direction, and not its size. The other quantities are unchecked. No measured shift was compared for Ba.", "limits": "There is no silicon channel, gate metal or fixed charge, and the layer was put at the interface by hand. The potentials have no explicit long-range electrostatics. PET-MAD's energies favour large dipoles more than r²SCAN's do, so it probably exaggerates differences between layers. The slab's free faces can set its gap. The melt's height is fixed by an assumed volume for each oxide, which the added thickness mostly repeats.", "note": "This is one small glass. Its step scatters from glass to glass by 0.6 to 1.2 V, depending on the layer, so only the mean of many is a prediction. A state's shares are as the DFT code divides it among the atoms, and another division would give other shares.", "zero_of_the_shifts": "The blank only adds HfO₂ to HfO₂, which should shift nothing, yet its vacuum step lies 0.26 ± 0.05 V from that of the stack with no layer, for an unknown cause. So the zero of these shifts is unsure by about that much, and those from the blank were mostly more negative than the measured ones.", "threshold_shift_of_all_cells_V": {"mean": -0.983, "standard_error": 0.074, "cells": 128, "mean_from_the_stack_with_no_layer": -0.718}, "r2SCAN": {"vacuum_step_hafnia_less_silica_eV": -1.87, "slab_gap_eV": 3.996, "highest_filled_state_shares": {"Si": 0.04, "O": 0.91, "Hf": 0.0, "Ba": 0.04, "Mg": 0.0}, "lowest_empty_state_shares": {"Si": 0.0, "O": 0.4, "Hf": 0.59, "Ba": 0.0, "Mg": 0.0}, "threshold_shift_V": -0.047, "largest_force_left_eV_per_angstrom": 0.105, "dopants": {"Ba": {"effective_coordination_number": 5.44, "oxygen_bond_angstrom": 2.676, "share_of_its_oxygens_on_Si": 0.48, "share_of_its_oxygens_on_Hf": 0.62}, "Mg": {"effective_coordination_number": 4.52, "oxygen_bond_angstrom": 2.058, "share_of_its_oxygens_on_Si": 0.18, "share_of_its_oxygens_on_Hf": 0.88}}, "Si_O_Si_bridges": 45, "oxygens_on_one_Si": 7, "O_O_bonds": 0}, "structure_from_the_learned_potentials": {"cell_angstrom": [10.5, 10.5, 29.0], "elements": "Si Si O O Si O Si O O O O O Si O O O Si O O O O Si O O Si O O O O O Si O O O O O O Si O O Si O O O Si O O O O O O Si O Si O O O Si O Si Si O Si Si Si Si Si O Si O Si O O O O Hf O Hf O O Hf O O Hf Hf Hf O Hf Hf O Hf O O O O O O O O Hf Hf O O O Hf Hf O Hf O O O O O Hf O O Hf Hf O O O Hf O O O O O Hf O O O Hf Hf O O O O Hf Hf Hf O O O O O O O Ba O Mg O O Mg Ba Ba O Ba Mg O Mg", "tags": "1110110010101001010011110011100110001110111001110010000001111010000001102221222211111211211112222121222122122211211222111121112111222122112121211111111111111111", "positions_angstrom": [[9.152, 6.728, 11.598], [0.916, 4.838, 11.486], [9.353, 7.602, 10.229], [8.092, 8.083, 7.909], [0.246, 2.936, 9.244], [8.673, 7.82, 12.709], [3.524, 4.917, 7.934], [3.116, 3.634, 6.99], [1.849, 9.307, 10.348], [4.098, 6.416, 5.443], [4.17, 3.231, 11.606], [0.769, 2.7, 6.013], [10.241, 7.056, 15.768], [2.774, 8.664, 6.412], [2.64, 6.227, 7.575], [7.618, 1.43, 9.885], [5.498, 5.743, 6.075], [0.512, 4.4, 9.944], [1.29, 6.825, 5.487], [4.812, 10.078, 6.007], [4.451, 8.84, 10.582], [4.043, 4.811, 10.982], [0.157, 6.238, 11.929], [3.516, 0.756, 10.922], [6.309, 0.128, 6.201], [5.06, 5.32, 7.581], [6.01, 8.188, 12.594], [4.425, 6.318, 11.649], [3.397, 4.666, 9.492], [6.863, 2.955, 7.644], [2.055, 2.389, 6.97], [5.152, 2.039, 9.351], [0.253, 8.244, 14.798], [10.346, 6.828, 7.828], [1.585, 2.335, 8.528], [8.13, 5.674, 8.922], [0.144, 1.276, 13.172], [7.452, 1.162, 11.476], [5.883, 1.349, 11.859], [6.619, 6.899, 6.019], [10.026, 2.307, 12.114], [10.358, 1.973, 10.519], [6.439, 7.173, 10.197], [3.594, 10.123, 8.442], [2.75, 7.057, 6.182], [8.062, 5.552, 11.462], [5.797, 4.638, 10.375], [7.854, 10.14, 11.923], [6.418, 1.572, 5.442], [9.166, 7.465, 5.587], [8.396, 2.219, 12.237], [3.431, 10.082, 6.835], [10.021, 4.987, 6.076], [7.791, 7.989, 6.301], [2.642, 0.963, 6.472], [6.151, 4.342, 5.467], [6.517, 0.387, 7.786], [5.27, 7.626, 11.214], [0.428, 5.674, 15.404], [3.274, 9.838, 10.015], [4.681, 1.887, 10.871], [9.66, 3.036, 7.997], [7.019, 5.633, 10.16], [9.029, 7.041, 8.748], [10.364, 6.546, 6.217], [6.956, 3.012, 6.011], [6.589, 1.735, 8.671], [8.534, 3.008, 5.614], [9.867, 3.431, 6.422], [2.471, 4.929, 11.766], [7.451, 8.909, 12.923], [7.341, 9.453, 5.748], [5.983, 7.373, 23.552], [8.375, 9.122, 21.545], [3.176, 0.372, 23.5], [0.489, 4.059, 16.569], [5.654, 2.123, 21.741], [9.792, 0.369, 22.03], [5.982, 0.373, 23.553], [3.126, 9.124, 21.543], [3.508, 7.73, 18.27], [10.28, 10.416, 16.587], [0.234, 3.834, 20.104], [1.077, 2.096, 19.552], [7.818, 3.891, 16.937], [7.127, 9.122, 23.13], [7.97, 2.713, 18.542], [6.4, 2.056, 19.683], [4.541, 7.373, 22.026], [1.805, 4.707, 18.031], [8.711, 7.106, 18.199], [7.879, 0.842, 16.47], [2.794, 1.878, 18.638], [5.654, 5.622, 21.74], [3.125, 2.124, 21.543], [0.734, 0.37, 23.556], [3.125, 5.626, 21.544], [2.03, 7.235, 19.455], [8.424, 3.874, 23.504], [5.865, 5.83, 19.379], [1.879, 5.62, 23.131], [5.983, 3.874, 23.554], [0.404, 9.121, 21.743], [1.815, 10.453, 14.753], [7.128, 5.622, 23.131], [1.878, 2.12, 23.13], [3.115, 7.926, 16.268], [7.128, 2.122, 23.131], [0.733, 3.871, 23.558], [3.174, 3.873, 23.499], [4.606, 6.086, 17.822], [9.982, 7.356, 19.839], [8.375, 2.124, 21.546], [1.495, 9.207, 16.178], [8.617, 7.168, 16.004], [3.175, 7.373, 23.502], [9.791, 7.37, 22.031], [4.542, 3.874, 22.026], [2.358, 9.605, 18.166], [5.392, 3.908, 19.869], [5.029, 0.345, 19.937], [0.728, 5.66, 19.399], [0.403, 5.621, 21.744], [0.227, 7.676, 17.25], [9.282, 3.394, 15.767], [7.261, 7.313, 19.661], [0.402, 2.121, 21.746], [4.015, 0.437, 17.978], [9.729, 5.274, 18.003], [7.601, 0.403, 19.584], [0.735, 7.37, 23.555], [1.88, 9.119, 23.13], [9.791, 3.87, 22.032], [5.178, 9.108, 17.952], [8.424, 7.373, 23.505], [8.424, 0.371, 23.503], [5.527, 1.847, 17.963], [6.523, 9.197, 19.516], [4.542, 0.374, 22.028], [9.016, 0.822, 18.062], [5.653, 9.124, 21.74], [0.03, 2.273, 17.897], [8.375, 5.625, 21.546], [4.784, 7.489, 19.953], [0.177, 3.745, 12.446], [7.174, 5.639, 17.798], [10.498, 0.355, 19.774], [5.592, 7.564, 15.488], [4.3, 0.789, 16.035], [0.939, 8.946, 19.658], [6.282, 3.426, 15.866], [7.34, 9.305, 14.461], [8.57, 9.448, 15.959], [0.586, 9.318, 12.36], [3.141, 1.81, 13.794], [8.114, 9.07, 17.959], [3.901, 3.724, 17.03], [0.321, 1.35, 15.183], [1.654, 2.85, 15.558], [6.139, 1.472, 16.079]]}, "structure_after_r2SCAN": {"cell_angstrom": [10.5, 10.5, 29.0], "elements": "Si Si O O Si O Si O O O O O Si O O O Si O O O O Si O O Si O O O O O Si O O O O O O Si O O Si O O O Si O O O O O O Si O Si O O O Si O Si Si O Si Si Si Si Si O Si O Si O O O O Hf O Hf O O Hf O O Hf Hf Hf O Hf Hf O Hf O O O O O O O O Hf Hf O O O Hf Hf O Hf O O O O O Hf O O Hf Hf O O O Hf O O O O O Hf O O O Hf Hf O O O O Hf Hf Hf O O O O O O O Ba O Mg O O Mg Ba Ba O Ba Mg O Mg", "tags": "1110110010101001010011110011100110001110111001110010000001111010000001102221222211111211211112222121222122122211211222111121112111222122112121211111111111111111", "positions_angstrom": [[9.16, 6.694, 11.59], [0.916, 4.795, 11.5], [9.372, 7.579, 10.23], [8.092, 8.083, 7.909], [0.242, 2.924, 9.241], [8.69, 7.802, 12.688], [3.524, 4.917, 7.934], [3.116, 3.634, 6.99], [1.879, 9.248, 10.297], [4.098, 6.416, 5.443], [4.172, 3.227, 11.597], [0.769, 2.7, 6.013], [10.375, 6.893, 15.61], [2.774, 8.664, 6.412], [2.64, 6.227, 7.575], [7.62, 1.45, 9.882], [5.498, 5.743, 6.075], [0.5, 4.38, 9.954], [1.29, 6.825, 5.487], [4.812, 10.078, 6.007], [4.498, 8.88, 10.587], [4.036, 4.807, 10.97], [0.146, 6.185, 11.941], [3.514, 0.753, 10.9], [6.309, 0.128, 6.201], [5.06, 5.32, 7.581], [6.032, 8.153, 12.568], [4.4, 6.333, 11.613], [3.391, 4.65, 9.485], [6.863, 2.955, 7.644], [2.055, 2.389, 6.97], [5.148, 2.04, 9.333], [0.416, 8.083, 14.666], [10.346, 6.828, 7.828], [1.585, 2.335, 8.528], [8.13, 5.674, 8.922], [0.197, 1.182, 13.114], [7.452, 1.15, 11.464], [5.881, 1.351, 11.841], [6.619, 6.899, 6.019], [10.054, 2.244, 12.106], [10.353, 1.946, 10.501], [6.426, 7.163, 10.159], [3.594, 10.123, 8.442], [2.75, 7.057, 6.182], [8.042, 5.547, 11.458], [5.79, 4.632, 10.38], [7.83, 10.112, 11.877], [6.418, 1.572, 5.442], [9.166, 7.465, 5.587], [8.419, 2.16, 12.261], [3.431, 10.082, 6.835], [10.021, 4.987, 6.076], [7.791, 7.989, 6.301], [2.642, 0.963, 6.472], [6.151, 4.342, 5.467], [6.517, 0.387, 7.786], [5.271, 7.624, 11.183], [0.489, 5.486, 15.212], [3.29, 9.83, 10.003], [4.674, 1.892, 10.844], [9.66, 3.036, 7.997], [7.01, 5.626, 10.147], [9.029, 7.041, 8.748], [10.364, 6.546, 6.217], [6.956, 3.012, 6.011], [6.589, 1.735, 8.671], [8.534, 3.008, 5.614], [9.867, 3.431, 6.422], [2.472, 4.916, 11.763], [7.469, 8.884, 12.886], [7.341, 9.453, 5.748], [6.282, 7.242, 23.406], [8.674, 8.991, 21.399], [3.474, 0.241, 23.354], [0.747, 3.904, 16.394], [5.953, 1.992, 21.595], [10.091, 0.238, 21.884], [6.281, 0.242, 23.406], [3.425, 8.993, 21.397], [3.728, 7.604, 18.134], [10.48, 10.242, 16.512], [0.582, 3.713, 19.954], [1.358, 1.943, 19.42], [8.146, 3.795, 16.81], [7.426, 8.991, 22.984], [8.202, 2.605, 18.397], [6.629, 1.932, 19.521], [4.84, 7.242, 21.88], [2.054, 4.648, 17.804], [8.906, 6.963, 18.089], [8.097, 0.657, 16.388], [3.054, 1.748, 18.474], [5.953, 5.491, 21.594], [3.424, 1.993, 21.397], [1.032, 0.238, 23.41], [3.424, 5.495, 21.397], [2.257, 7.104, 19.324], [8.722, 3.742, 23.358], [6.078, 5.702, 19.24], [2.178, 5.489, 22.984], [6.282, 3.743, 23.408], [0.702, 8.99, 21.596], [1.935, 10.295, 14.642], [7.427, 5.491, 22.985], [2.177, 1.989, 22.984], [3.307, 7.783, 16.134], [7.426, 1.99, 22.985], [1.032, 3.74, 23.412], [3.473, 3.741, 23.352], [4.819, 5.957, 17.684], [10.217, 7.212, 19.685], [8.674, 1.993, 21.4], [1.656, 9.031, 16.056], [8.76, 7.047, 15.883], [3.474, 7.242, 23.356], [10.09, 7.239, 21.885], [4.841, 3.742, 21.88], [2.572, 9.471, 18.026], [5.617, 3.777, 19.724], [5.267, 0.205, 19.783], [0.964, 5.535, 19.19], [0.702, 5.489, 21.598], [0.413, 7.457, 17.102], [9.574, 3.059, 15.68], [7.479, 7.176, 19.566], [0.701, 1.99, 21.599], [4.26, 0.291, 17.812], [9.918, 5.084, 17.839], [7.833, 0.285, 19.459], [1.034, 7.239, 23.409], [2.179, 8.988, 22.983], [10.09, 3.739, 21.885], [5.407, 8.97, 17.796], [8.723, 7.242, 23.359], [8.723, 0.24, 23.357], [5.752, 1.714, 17.815], [6.757, 9.064, 19.376], [4.841, 0.243, 21.881], [9.259, 0.703, 17.957], [5.952, 8.992, 21.594], [0.304, 2.13, 17.795], [8.674, 5.494, 21.399], [5.013, 7.375, 19.806], [0.189, 3.685, 12.444], [7.39, 5.507, 17.696], [10.748, 0.213, 19.654], [5.773, 7.318, 15.371], [4.562, 0.67, 15.882], [1.167, 8.813, 19.515], [6.588, 3.341, 15.779], [7.39, 9.254, 14.431], [8.707, 9.316, 15.876], [0.638, 9.24, 12.302], [3.364, 1.532, 13.718], [8.333, 8.915, 17.877], [4.171, 3.589, 16.876], [0.447, 1.248, 15.107], [1.929, 2.7, 15.431], [6.414, 1.372, 15.94]]}, "run_times": ["melt and quench of 2 cells with the learned potential PET-MAD, 64 runs (160 atoms): 2,010 to 4,848 s each on 4 vCPUs (AMD EPYC, Intel Xeon).", "r²SCAN relaxation, 128 runs (160 atoms): 110 to 1,041 s each on 16 vCPUs (AMD EPYC, Intel Xeon).", "HSE06 single point, 4 runs (160 atoms): 398 to 559 s each on 16 vCPUs (AMD EPYC)."]}